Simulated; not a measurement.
{"series": "Lone atoms going under CoSi₂(111)", "what_changes": "the guest", "about": "These values are gathered from the members' own records, and the series may have further members that aren't given here. A pair of members is compared in the methods that have both. The methods disagree on it if two put it in opposite orders, each by more than any stated margin, and it's otherwise too close to tell if one is within that margin. Signs are counted likewise. A percentage is null where the mean size is within the margin. Agreement between methods doesn't show that they're right.", "quantities": [{"quantity": "the shallow state's energy over that on the face, in eV", "methods_and_checks": ["Plane-wave PAW DFT in VASP 6.6.1, with its usual datasets at 450 eV. rev-vdW-DF2 made the structures, from the proposals of the learned potential PET-MAD. RPBE, BEEF-vdW and r²SCAN+rVV10 are single points on those, with all lengths scaled to each one's own lattice. The face is an ideal one, in a small cell with no other defect, and energies are electronic unless they say otherwise. The shallow zone is the first 2 to 3 Å under the face, and the deep one the next as many. The values are for one atom going under, while any others stay on the face. Our check against measurements, mostly quoted ones, had only lone atoms in pure metals, with no halogen and only two on a lattice site. It added the interstitials' zero-point energies. For the deepest H's energy against the enthalpy of solution in the bulk, in 14 cases (H), rev-vdW-DF2 was off by a mean 0.11 eV (24% of their mean size), and by 21% in the changes between them, which met our mark. The first figure is 42% in RPBE, 52% in BEEF-vdW and 23% in r²SCAN+rVV10. For the face's state against the deepest, beside the enthalpy of segregation, in 15 cases (C, S, Si and H), rev-vdW-DF2 was off by a mean 0.29 eV (23% of their mean size), and by 56% in the changes between them, which missed our mark. The first figure is 25% in RPBE, 25% in BEEF-vdW and 30% in r²SCAN+rVV10. Those on a lattice site were off by 0.70 eV (50%) and 0.75 eV (79%), against measurements that we had marked beforehand as weak. For the barriers against measured ones, most of which are of diffusion in the bulk and were set beside the inner hop's, in 15 cases (C, H, N and O), rev-vdW-DF2 was off by a mean 0.24 eV (18% of their mean size), and by 34% in the changes between them, which missed our mark. The first figure is 17% in RPBE, 19% in BEEF-vdW and 19% in r²SCAN+rVV10."], "members": [{"member": "H", "rev-vdW-DF2": 1.13, "RPBE": 1.14, "BEEF-vdW": 1.16, "r²SCAN+rVV10": 1.3}, {"member": "B", "note": "The shallow state isn't the lowest that was found. A structure with one of the film's atoms moved by over 1.5 Å lies 1.04 eV lower, in rev-vdW-DF2 on the structures' mesh, and such structures weren't sought for themselves.", "rev-vdW-DF2": 0.98, "RPBE": 1.01, "BEEF-vdW": 0.98, "r²SCAN+rVV10": 1.31}, {"member": "C", "note": "The deep state has a whole plane of the film shifted sideways by 0.3 Å, so its energy may depend on the slab's size. The deep state isn't the lowest that was found. A structure with one of the film's atoms moved by over 1.5 Å lies 0.09 eV lower, in rev-vdW-DF2 on the structures' mesh, and such structures weren't sought for themselves.", "rev-vdW-DF2": -0.31, "RPBE": -0.25, "BEEF-vdW": -0.24, "r²SCAN+rVV10": -0.27}, {"member": "O", "rev-vdW-DF2": 1.34, "RPBE": 1.56, "BEEF-vdW": 1.52, "r²SCAN+rVV10": 1.54}, {"member": "F", "rev-vdW-DF2": 3.55, "RPBE": 3.8, "BEEF-vdW": 3.76, "r²SCAN+rVV10": 3.76}, {"member": "P", "note": "The shallow state isn't the lowest that was found. A structure with one of the film's atoms moved by over 1.5 Å lies 2.60 eV lower, in rev-vdW-DF2 on the structures' mesh, and such structures weren't sought for themselves. The deep state isn't the lowest that was found. A structure with one of the film's atoms moved by over 1.5 Å lies 1.82 eV lower, in rev-vdW-DF2 on the structures' mesh, and such structures weren't sought for themselves. The top before the deep state has a whole plane of the film shifted sideways by 0.3 Å, so its energy may depend on the slab's size. The top before the deep state has a minimum on its outer side that lies 0.09 eV under that side's state, so the barrier from there is that much higher.", "rev-vdW-DF2": 3.12, "RPBE": 3.08, "BEEF-vdW": 3.03, "r²SCAN+rVV10": 3.51}, {"member": "S", "note": "The shallow state isn't the lowest that was found. A structure with one of the film's atoms moved by over 1.5 Å lies 2.14 eV lower, in rev-vdW-DF2 on the structures' mesh, and such structures weren't sought for themselves. The deep state isn't the lowest that was found. A structure with one of the film's atoms moved by over 1.5 Å lies 1.70 eV lower, in rev-vdW-DF2 on the structures' mesh, and such structures weren't sought for themselves. The top before the shallow state isn't on PET-MAD's lowest route, which gave none in DFT, so it may be too high. Its highest saddle lay under one of the two states.", "rev-vdW-DF2": 4.29, "RPBE": 4.4, "BEEF-vdW": 4.37, "r²SCAN+rVV10": 4.86}, {"member": "Cl", "note": "The shallow state isn't the lowest that was found. A structure with one of the film's atoms moved by over 1.5 Å lies 1.80 eV lower, in rev-vdW-DF2 on the structures' mesh, and such structures weren't sought for themselves. The deep state has a whole plane of the film shifted sideways by 0.4 Å, so its energy may depend on the slab's size. The top before the shallow state is mainly a motion of other atoms than the one that goes in, so its prefactors are rough.", "rev-vdW-DF2": 6.06, "RPBE": 6.44, "BEEF-vdW": 6.41, "r²SCAN+rVV10": 6.8}], "agreement": {"margin": 0.05, "all methods": {"on_each_member's_sign": {"agree": 8, "disagree": 0}, "on_each_pair's_order": {"agree": 27, "disagree": 0, "too_close_to_tell": 1}}, "RPBE against rev-vdW-DF2": {"on_each_member's_sign": {"agree": 8, "disagree": 0}, "on_each_pair's_order": {"agree": 28, "disagree": 0}, "mean_difference": 0.128, "mean_absolute_difference_as_percent_of_the_mean_size": 5.3, "mean_absolute_difference_in_changes_between_members_as_percent_of_their_mean_size": 6.8}, "BEEF-vdW against rev-vdW-DF2": {"on_each_member's_sign": {"agree": 8, "disagree": 0}, "on_each_pair's_order": {"agree": 28, "disagree": 0}, "mean_difference": 0.104, "mean_absolute_difference_as_percent_of_the_mean_size": 4.9, "mean_absolute_difference_in_changes_between_members_as_percent_of_their_mean_size": 6.5}, "r²SCAN+rVV10 against rev-vdW-DF2": {"on_each_member's_sign": {"agree": 8, "disagree": 0}, "on_each_pair's_order": {"agree": 27, "disagree": 0, "too_close_to_tell": 1}, "mean_difference": 0.331, "mean_absolute_difference_as_percent_of_the_mean_size": 12.8, "mean_absolute_difference_in_changes_between_members_as_percent_of_their_mean_size": 10.8}}}, {"quantity": "the deep state's energy over that on the face, in eV", "methods_and_checks": ["Plane-wave PAW DFT in VASP 6.6.1, with its usual datasets at 450 eV. rev-vdW-DF2 made the structures, from the proposals of the learned potential PET-MAD. RPBE, BEEF-vdW and r²SCAN+rVV10 are single points on those, with all lengths scaled to each one's own lattice. The face is an ideal one, in a small cell with no other defect, and energies are electronic unless they say otherwise. The shallow zone is the first 2 to 3 Å under the face, and the deep one the next as many. The values are for one atom going under, while any others stay on the face. Our check against measurements, mostly quoted ones, had only lone atoms in pure metals, with no halogen and only two on a lattice site. It added the interstitials' zero-point energies. For the deepest H's energy against the enthalpy of solution in the bulk, in 14 cases (H), rev-vdW-DF2 was off by a mean 0.11 eV (24% of their mean size), and by 21% in the changes between them, which met our mark. The first figure is 42% in RPBE, 52% in BEEF-vdW and 23% in r²SCAN+rVV10. For the face's state against the deepest, beside the enthalpy of segregation, in 15 cases (C, S, Si and H), rev-vdW-DF2 was off by a mean 0.29 eV (23% of their mean size), and by 56% in the changes between them, which missed our mark. The first figure is 25% in RPBE, 25% in BEEF-vdW and 30% in r²SCAN+rVV10. Those on a lattice site were off by 0.70 eV (50%) and 0.75 eV (79%), against measurements that we had marked beforehand as weak. For the barriers against measured ones, most of which are of diffusion in the bulk and were set beside the inner hop's, in 15 cases (C, H, N and O), rev-vdW-DF2 was off by a mean 0.24 eV (18% of their mean size), and by 34% in the changes between them, which missed our mark. The first figure is 17% in RPBE, 19% in BEEF-vdW and 19% in r²SCAN+rVV10."], "members": [{"member": "H", "rev-vdW-DF2": 1.23, "RPBE": 1.23, "BEEF-vdW": 1.26, "r²SCAN+rVV10": 1.4}, {"member": "B", "note": "The shallow state isn't the lowest that was found. A structure with one of the film's atoms moved by over 1.5 Å lies 1.04 eV lower, in rev-vdW-DF2 on the structures' mesh, and such structures weren't sought for themselves.", "rev-vdW-DF2": 1.02, "RPBE": 1.06, "BEEF-vdW": 1.03, "r²SCAN+rVV10": 1.36}, {"member": "C", "note": "The deep state has a whole plane of the film shifted sideways by 0.3 Å, so its energy may depend on the slab's size. The deep state isn't the lowest that was found. A structure with one of the film's atoms moved by over 1.5 Å lies 0.09 eV lower, in rev-vdW-DF2 on the structures' mesh, and such structures weren't sought for themselves.", "rev-vdW-DF2": 0.5, "RPBE": 0.59, "BEEF-vdW": 0.64, "r²SCAN+rVV10": 0.67}, {"member": "O", "rev-vdW-DF2": 1.2, "RPBE": 1.41, "BEEF-vdW": 1.36, "r²SCAN+rVV10": 1.36}, {"member": "F", "rev-vdW-DF2": 3.69, "RPBE": 3.95, "BEEF-vdW": 3.89, "r²SCAN+rVV10": 3.91}, {"member": "P", "note": "The shallow state isn't the lowest that was found. A structure with one of the film's atoms moved by over 1.5 Å lies 2.60 eV lower, in rev-vdW-DF2 on the structures' mesh, and such structures weren't sought for themselves. The deep state isn't the lowest that was found. A structure with one of the film's atoms moved by over 1.5 Å lies 1.82 eV lower, in rev-vdW-DF2 on the structures' mesh, and such structures weren't sought for themselves. The top before the deep state has a whole plane of the film shifted sideways by 0.3 Å, so its energy may depend on the slab's size. The top before the deep state has a minimum on its outer side that lies 0.09 eV under that side's state, so the barrier from there is that much higher.", "rev-vdW-DF2": 3.17, "RPBE": 3.11, "BEEF-vdW": 3.08, "r²SCAN+rVV10": 3.57}, {"member": "S", "note": "The shallow state isn't the lowest that was found. A structure with one of the film's atoms moved by over 1.5 Å lies 2.14 eV lower, in rev-vdW-DF2 on the structures' mesh, and such structures weren't sought for themselves. The deep state isn't the lowest that was found. A structure with one of the film's atoms moved by over 1.5 Å lies 1.70 eV lower, in rev-vdW-DF2 on the structures' mesh, and such structures weren't sought for themselves. The top before the shallow state isn't on PET-MAD's lowest route, which gave none in DFT, so it may be too high. Its highest saddle lay under one of the two states.", "rev-vdW-DF2": 4.16, "RPBE": 4.24, "BEEF-vdW": 4.25, "r²SCAN+rVV10": 4.79}, {"member": "Cl", "note": "The shallow state isn't the lowest that was found. A structure with one of the film's atoms moved by over 1.5 Å lies 1.80 eV lower, in rev-vdW-DF2 on the structures' mesh, and such structures weren't sought for themselves. The deep state has a whole plane of the film shifted sideways by 0.4 Å, so its energy may depend on the slab's size. The top before the shallow state is mainly a motion of other atoms than the one that goes in, so its prefactors are rough.", "rev-vdW-DF2": 5.76, "RPBE": 6.05, "BEEF-vdW": 6.08, "r²SCAN+rVV10": 6.43}], "agreement": {"margin": 0.05, "all methods": {"on_each_member's_sign": {"agree": 8, "disagree": 0}, "on_each_pair's_order": {"agree": 25, "disagree": 0, "too_close_to_tell": 3}}, "RPBE against rev-vdW-DF2": {"on_each_member's_sign": {"agree": 8, "disagree": 0}, "on_each_pair's_order": {"agree": 27, "disagree": 0, "too_close_to_tell": 1}, "mean_difference": 0.114, "mean_absolute_difference_as_percent_of_the_mean_size": 5.0, "mean_absolute_difference_in_changes_between_members_as_percent_of_their_mean_size": 6.9}, "BEEF-vdW against rev-vdW-DF2": {"on_each_member's_sign": {"agree": 8, "disagree": 0}, "on_each_pair's_order": {"agree": 27, "disagree": 0, "too_close_to_tell": 1}, "mean_difference": 0.108, "mean_absolute_difference_as_percent_of_the_mean_size": 5.0, "mean_absolute_difference_in_changes_between_members_as_percent_of_their_mean_size": 6.9}, "r²SCAN+rVV10 against rev-vdW-DF2": {"on_each_member's_sign": {"agree": 8, "disagree": 0}, "on_each_pair's_order": {"agree": 25, "disagree": 0, "too_close_to_tell": 3}, "mean_difference": 0.345, "mean_absolute_difference_as_percent_of_the_mean_size": 13.3, "mean_absolute_difference_in_changes_between_members_as_percent_of_their_mean_size": 10.8}}}, {"quantity": "the barrier from the face to the shallow state, in eV", "methods_and_checks": ["Plane-wave PAW DFT in VASP 6.6.1, with its usual datasets at 450 eV. rev-vdW-DF2 made the structures, from the proposals of the learned potential PET-MAD. RPBE, BEEF-vdW and r²SCAN+rVV10 are single points on those, with all lengths scaled to each one's own lattice. The face is an ideal one, in a small cell with no other defect, and energies are electronic unless they say otherwise. The shallow zone is the first 2 to 3 Å under the face, and the deep one the next as many. The values are for one atom going under, while any others stay on the face. Our check against measurements, mostly quoted ones, had only lone atoms in pure metals, with no halogen and only two on a lattice site. It added the interstitials' zero-point energies. For the deepest H's energy against the enthalpy of solution in the bulk, in 14 cases (H), rev-vdW-DF2 was off by a mean 0.11 eV (24% of their mean size), and by 21% in the changes between them, which met our mark. The first figure is 42% in RPBE, 52% in BEEF-vdW and 23% in r²SCAN+rVV10. For the face's state against the deepest, beside the enthalpy of segregation, in 15 cases (C, S, Si and H), rev-vdW-DF2 was off by a mean 0.29 eV (23% of their mean size), and by 56% in the changes between them, which missed our mark. The first figure is 25% in RPBE, 25% in BEEF-vdW and 30% in r²SCAN+rVV10. Those on a lattice site were off by 0.70 eV (50%) and 0.75 eV (79%), against measurements that we had marked beforehand as weak. For the barriers against measured ones, most of which are of diffusion in the bulk and were set beside the inner hop's, in 15 cases (C, H, N and O), rev-vdW-DF2 was off by a mean 0.24 eV (18% of their mean size), and by 34% in the changes between them, which missed our mark. The first figure is 17% in RPBE, 19% in BEEF-vdW and 19% in r²SCAN+rVV10."], "members": [{"member": "H", "rev-vdW-DF2": 1.29, "RPBE": 1.29, "BEEF-vdW": 1.29, "r²SCAN+rVV10": 1.45}, {"member": "B", "note": "The shallow state isn't the lowest that was found. A structure with one of the film's atoms moved by over 1.5 Å lies 1.04 eV lower, in rev-vdW-DF2 on the structures' mesh, and such structures weren't sought for themselves.", "rev-vdW-DF2": 1.35, "RPBE": 1.36, "BEEF-vdW": 1.31, "r²SCAN+rVV10": 1.76}, {"member": "C", "note": "The deep state has a whole plane of the film shifted sideways by 0.3 Å, so its energy may depend on the slab's size. The deep state isn't the lowest that was found. A structure with one of the film's atoms moved by over 1.5 Å lies 0.09 eV lower, in rev-vdW-DF2 on the structures' mesh, and such structures weren't sought for themselves.", "rev-vdW-DF2": 0.04, "RPBE": 0.06, "BEEF-vdW": 0.08, "r²SCAN+rVV10": 0.02}, {"member": "O", "rev-vdW-DF2": 1.96, "RPBE": 2.21, "BEEF-vdW": 2.13, "r²SCAN+rVV10": 2.21}, {"member": "F", "rev-vdW-DF2": 4.47, "RPBE": 4.6, "BEEF-vdW": 4.55, "r²SCAN+rVV10": 4.84}, {"member": "P", "note": "The shallow state isn't the lowest that was found. A structure with one of the film's atoms moved by over 1.5 Å lies 2.60 eV lower, in rev-vdW-DF2 on the structures' mesh, and such structures weren't sought for themselves. The deep state isn't the lowest that was found. A structure with one of the film's atoms moved by over 1.5 Å lies 1.82 eV lower, in rev-vdW-DF2 on the structures' mesh, and such structures weren't sought for themselves. The top before the deep state has a whole plane of the film shifted sideways by 0.3 Å, so its energy may depend on the slab's size. The top before the deep state has a minimum on its outer side that lies 0.09 eV under that side's state, so the barrier from there is that much higher.", "rev-vdW-DF2": 3.2, "RPBE": 3.15, "BEEF-vdW": 3.14, "r²SCAN+rVV10": 3.56}, {"member": "S", "note": "The shallow state isn't the lowest that was found. A structure with one of the film's atoms moved by over 1.5 Å lies 2.14 eV lower, in rev-vdW-DF2 on the structures' mesh, and such structures weren't sought for themselves. The deep state isn't the lowest that was found. A structure with one of the film's atoms moved by over 1.5 Å lies 1.70 eV lower, in rev-vdW-DF2 on the structures' mesh, and such structures weren't sought for themselves. The top before the shallow state isn't on PET-MAD's lowest route, which gave none in DFT, so it may be too high. Its highest saddle lay under one of the two states.", "rev-vdW-DF2": 4.37, "RPBE": 4.5, "BEEF-vdW": 4.46, "r²SCAN+rVV10": 5.02}, {"member": "Cl", "note": "The shallow state isn't the lowest that was found. A structure with one of the film's atoms moved by over 1.5 Å lies 1.80 eV lower, in rev-vdW-DF2 on the structures' mesh, and such structures weren't sought for themselves. The deep state has a whole plane of the film shifted sideways by 0.4 Å, so its energy may depend on the slab's size. The top before the shallow state is mainly a motion of other atoms than the one that goes in, so its prefactors are rough.", "rev-vdW-DF2": 6.07, "RPBE": 6.44, "BEEF-vdW": 6.42, "r²SCAN+rVV10": 6.8}], "agreement": {"margin": 0.05, "all methods": {"on_each_member's_sign": {"agree": 7, "disagree": 0, "too_close_to_tell": 1}, "on_each_pair's_order": {"agree": 26, "disagree": 1, "too_close_to_tell": 1}}, "RPBE against rev-vdW-DF2": {"on_each_member's_sign": {"agree": 7, "disagree": 0, "too_close_to_tell": 1}, "on_each_pair's_order": {"agree": 28, "disagree": 0}, "mean_difference": 0.107, "mean_absolute_difference_as_percent_of_the_mean_size": 4.2, "mean_absolute_difference_in_changes_between_members_as_percent_of_their_mean_size": 6.8}, "BEEF-vdW against rev-vdW-DF2": {"on_each_member's_sign": {"agree": 7, "disagree": 0, "too_close_to_tell": 1}, "on_each_pair's_order": {"agree": 27, "disagree": 0, "too_close_to_tell": 1}, "mean_difference": 0.0787, "mean_absolute_difference_as_percent_of_the_mean_size": 3.6, "mean_absolute_difference_in_changes_between_members_as_percent_of_their_mean_size": 6.2}, "r²SCAN+rVV10 against rev-vdW-DF2": {"on_each_member's_sign": {"agree": 7, "disagree": 0, "too_close_to_tell": 1}, "on_each_pair's_order": {"agree": 27, "disagree": 1}, "mean_difference": 0.364, "mean_absolute_difference_as_percent_of_the_mean_size": 13.0, "mean_absolute_difference_in_changes_between_members_as_percent_of_their_mean_size": 12.0}}}, {"quantity": "the barrier from the shallow state to the deep state, in eV", "methods_and_checks": ["Plane-wave PAW DFT in VASP 6.6.1, with its usual datasets at 450 eV. rev-vdW-DF2 made the structures, from the proposals of the learned potential PET-MAD. RPBE, BEEF-vdW and r²SCAN+rVV10 are single points on those, with all lengths scaled to each one's own lattice. The face is an ideal one, in a small cell with no other defect, and energies are electronic unless they say otherwise. The shallow zone is the first 2 to 3 Å under the face, and the deep one the next as many. The values are for one atom going under, while any others stay on the face. Our check against measurements, mostly quoted ones, had only lone atoms in pure metals, with no halogen and only two on a lattice site. It added the interstitials' zero-point energies. For the deepest H's energy against the enthalpy of solution in the bulk, in 14 cases (H), rev-vdW-DF2 was off by a mean 0.11 eV (24% of their mean size), and by 21% in the changes between them, which met our mark. The first figure is 42% in RPBE, 52% in BEEF-vdW and 23% in r²SCAN+rVV10. For the face's state against the deepest, beside the enthalpy of segregation, in 15 cases (C, S, Si and H), rev-vdW-DF2 was off by a mean 0.29 eV (23% of their mean size), and by 56% in the changes between them, which missed our mark. The first figure is 25% in RPBE, 25% in BEEF-vdW and 30% in r²SCAN+rVV10. Those on a lattice site were off by 0.70 eV (50%) and 0.75 eV (79%), against measurements that we had marked beforehand as weak. For the barriers against measured ones, most of which are of diffusion in the bulk and were set beside the inner hop's, in 15 cases (C, H, N and O), rev-vdW-DF2 was off by a mean 0.24 eV (18% of their mean size), and by 34% in the changes between them, which missed our mark. The first figure is 17% in RPBE, 19% in BEEF-vdW and 19% in r²SCAN+rVV10."], "members": [{"member": "H", "rev-vdW-DF2": 0.34, "RPBE": 0.3, "BEEF-vdW": 0.29, "r²SCAN+rVV10": 0.3}, {"member": "B", "note": "The shallow state isn't the lowest that was found. A structure with one of the film's atoms moved by over 1.5 Å lies 1.04 eV lower, in rev-vdW-DF2 on the structures' mesh, and such structures weren't sought for themselves.", "rev-vdW-DF2": 0.65, "RPBE": 0.67, "BEEF-vdW": 0.73, "r²SCAN+rVV10": 0.8}, {"member": "C", "note": "The deep state has a whole plane of the film shifted sideways by 0.3 Å, so its energy may depend on the slab's size. The deep state isn't the lowest that was found. A structure with one of the film's atoms moved by over 1.5 Å lies 0.09 eV lower, in rev-vdW-DF2 on the structures' mesh, and such structures weren't sought for themselves.", "rev-vdW-DF2": 1.51, "RPBE": 1.5, "BEEF-vdW": 1.48, "r²SCAN+rVV10": 1.75}, {"member": "O", "rev-vdW-DF2": 0.73, "RPBE": 0.75, "BEEF-vdW": 0.76, "r²SCAN+rVV10": 0.84}, {"member": "F", "rev-vdW-DF2": 0.59, "RPBE": 0.56, "BEEF-vdW": 0.57, "r²SCAN+rVV10": 0.66}], "agreement": {"margin": 0.05, "all methods": {"on_each_member's_sign": {"agree": 5, "disagree": 0}, "on_each_pair's_order": {"agree": 9, "disagree": 0, "too_close_to_tell": 1}}, "RPBE against rev-vdW-DF2": {"on_each_member's_sign": {"agree": 5, "disagree": 0}, "on_each_pair's_order": {"agree": 10, "disagree": 0}, "mean_difference": -0.008, "mean_absolute_difference_as_percent_of_the_mean_size": 3.1, "mean_absolute_difference_in_changes_between_members_as_percent_of_their_mean_size": 6.9}, "BEEF-vdW against rev-vdW-DF2": {"on_each_member's_sign": {"agree": 5, "disagree": 0}, "on_each_pair's_order": {"agree": 9, "disagree": 0, "too_close_to_tell": 1}, "mean_difference": 0.002, "mean_absolute_difference_as_percent_of_the_mean_size": 5.5, "mean_absolute_difference_in_changes_between_members_as_percent_of_their_mean_size": 12.9}, "r²SCAN+rVV10 against rev-vdW-DF2": {"on_each_member's_sign": {"agree": 5, "disagree": 0}, "on_each_pair's_order": {"agree": 9, "disagree": 0, "too_close_to_tell": 1}, "mean_difference": 0.106, "mean_absolute_difference_as_percent_of_the_mean_size": 16.0, "mean_absolute_difference_in_changes_between_members_as_percent_of_their_mean_size": 25.8}}}]}